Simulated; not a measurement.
{"formula": "CsAgUSe3", "space_group": "Cmcm", "property": "Bader charges", "method": {"name": "r²SCAN+rVV10, with Bader's analysis of the density", "program": "our DFT code", "known_error": "In our tests on over 100 crystals, our DFT code's and VASP's mean charges of an element differed by 0.01 e in the median, and by about 0.3 e at most, in perchlorates, where our DFT code's match a calculation with all the electrons."}, "notes": ["Sites are numbered by element in the order of the structure's list, and are given only where an element's atoms differ by 0.05 e or more.", "A Bader charge is not an oxidation state: in a salt it's usually smaller, and in an alloy it also counts how the atoms share the space.", "Our own script averages the atoms' charges, and gives any maximum of the density on a bond between two like atoms of a non-metal or metalloid to those atoms.", "The values leave out spin–orbit coupling.", "The remaining notes are on the crystal's structure and ground state.", "A partly filled 5f shell has several states in r²SCAN, and a calculation can end in one that is up to 0.1 eV per atom above the lowest, with another gap and another ranking of the magnetic orders.", "The ground state's moments on uranium are the spins alone, without the orbital moments that spin–orbit coupling brings. The real moments on uranium, and their order, may be quite different, or they may vanish.", "r²SCAN puts the filled 5f levels of uranium too high and the empty ones too low, so the real gap may be much wider than r²SCAN's.", "The ground state's two gaps alone don't show whether spin–orbit coupling has inverted the bands.", "With spin–orbit coupling a gap in r²SCAN+rVV10 is usually too narrow, unless the bands are inverted, so it needn't be nearer the real one than the gap without.", "r²SCAN+rVV10 can choose the wrong magnetic order, or give one to a crystal that really has none."], "caution": "The crystal's structure or ground state is in some doubt; see the notes after the results.", "structure": {"cell": {"a": 4.271, "b": 15.541, "c": 10.872}, "sites": [["Cs", "4c", 0, 0.2546, 0.25], ["Ag", "4c", 0, 0.5423, 0.25], ["U", "4a", 0, 0, 0], ["Se", "4c", 0, 0.9407, 0.25], ["Se", "8f", 0, 0.3795, 0.5392]], "relaxed_in": "r²SCAN+rVV10", "starting_structure": "a measured one from the Crystallography Open Database"}, "values": {"mean_charges_e": {"Cs": 0.8, "Ag": 0.17, "U": 1.97, "Se": -0.98}, "charges_of_unlike_sites_e": {"Se1": -0.94, "Se2": -1.0}, "mean_basin_volumes_Å3": {"Cs": 37.0, "Ag": 20.7, "U": 20.7, "Se": 34.0}}, "ground_state": {"method": "r²SCAN+rVV10", "program": "our DFT code", "energy_above_hull_meV_per_atom": 0, "magnetic_order": "ferromagnetic", "kind_of_order_is_decided_in_this_method": false}, "notes_on_the_results": {"notes": ["The remaining notes are on the crystal's structure and ground state.", "The magnetic order is undecided, since the states that were compared may fill their orbitals differently."]}, "run_times": {"this_property": ["Our DFT code, r²SCAN+rVV10 single point with Bader charges (12 atoms, 120 k-points, spin-polarised): 4.9 min on 16 vCPUs (AMD EPYC)."]}}